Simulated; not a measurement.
{"formula": "BaF2", "space_group": "Fm-3m", "property": "the optical frequencies, with the atoms that move in each", "method": {"name": "lattice dynamics at Γ, starting from the crystal as relaxed in PBE+D3", "program": "our DFT code", "run_in": "PBE+D3", "as_run": ["Our DFT code calculated the vibrations at Γ by perturbation theory in PBE+D3, for the relaxed crystal."], "in_general": "The harmonic frequencies at the zone centre of the primitive cell are calculated in the ground state's own method and magnetic order, for a metal or an insulator. They leave out the longitudinal shift, anharmonicity and the rest of the zone, so they can't show that a crystal is stable. Against 15 or more crystals' measurements, r²SCAN's and HSE06's highest frequency was typically 2 or 3% off, more if soft. Our DFT code gives the force constants, or VASP the forces on displaced atoms, from which our own scripts take them. The scripts impose the crystal's symmetry and the acoustic sum rule, and find the modes."}, "notes": ["Our DFT code calculated the vibrations at Γ by perturbation theory in PBE+D3, for the relaxed crystal."], "structure": {"cell": {"a": 6.207}, "sites": [["Ba", "4a", 0, 0, 0], ["F", "8c", 0.25, 0.25, 0.25]], "relaxed_in": "PBE+D3", "starting_structure": "a measured one from the Crystallography Open Database"}, "values": {"lowest_optical_vibration_at_Γ_in_cm⁻¹": 173, "highest_vibration_at_Γ_without_the_longitudinal_shift_in_cm⁻¹": 237}, "notes_on_the_results": {"notes": ["Optical vibrations at Γ in cm⁻¹, each with the element that has the largest share of its kinetic energy: 173 (×3, 78% F), 237 (×3, 100% F). In a polar crystal these are the transverse frequencies.", "Each element's frequency in cm⁻¹, if one of its atoms moved in every primitive cell, all in step, with the other atoms held, as a root mean square over sites and directions: Ba 80 and F 200. The root mean square of all the frequencies at Γ, with the three acoustic ones as zero, is 170 cm⁻¹."]}, "run_times": {"this_calculation": ["Our DFT code, PBE+D3 DFPT Γ-point phonons with their ground state (3 atoms, 6×6×6 k-mesh): 11 s on 4 vCPUs (Intel Xeon)."]}}